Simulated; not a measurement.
{"formula": "LaAuN", "space_group": "P4/nmm", "property": "relaxed structure and formation energy", "method": {"name": "r²SCAN", "program": "dft", "known_error": "On compounds other than oxides and halides in our tests, it missed measured formation enthalpies by 0.06 eV per atom and volumes by 1.6% on average. Its competing phases and elements may have used any of our builds. Put on one zero, their energies agreed within 0.13 meV per atom in nine of ten, but about one magnetic run in fifty ended in another state."}, "notes": ["A learned potential took the relaxation's first steps, and DFT finished it. No distortion of lower symmetry was looked for, except any that an order of spins or orbitals brings, so the crystal may be unstable against one.", "The values with spin–orbit coupling rest on a further run, with no atom moved. All the others leave it out.", "The hull is built from a list of measured and predicted phases of these elements, in the same method. Most of those were relaxed by a learned potential and then loosely by DFT, which in a few left the potential's cell as it was.", "In our tests the cohesive energies of 22 transition metals missed by 0.4 eV per atom on average, and a compound carries its elements' errors in proportion.", "The states at the Fermi level are averaged over about 0.1 eV.", "The formation energy is relative to double hcp La, fcc Au and N₂ molecules.", "Our list of phases has no other structure of this formula, so none was compared."], "structure": {"origin_choice": 2, "cell": {"a": 3.675, "c": 8.161}, "sites": [["La", "2c", 0.25, 0.25, 0.1638], ["Au", "2c", 0.25, 0.25, 0.5781], ["N", "2c", 0.25, 0.25, 0.8674]], "relaxed_in": "r²SCAN", "before_relaxation": {"source": "a calculated one from the Alexandria database", "space_group": "P4/nmm", "origin_choice": 2, "cell": {"a": 3.688, "c": 8.225}, "sites": [["La", "2c", 0.25, 0.25, 0.1619], ["Au", "2c", 0.25, 0.25, 0.5808], ["N", "2c", 0.25, 0.25, 0.8699]]}}, "values": {"formation_energy_eV_per_atom": -1.014, "energy_above_hull_meV_per_atom": 36, "cohesive_energy_eV_per_atom": 5.06, "band_gap_eV": 0.0, "states_at_fermi_level_per_eV_per_atom": 0.27, "unenhanced_sommerfeld_coefficient_mJ_per_K2_per_mol_of_atoms": 0.63, "density_g_per_cm3": 10.54, "volume_Å3_per_atom": 18.37, "magnetic_order": "none", "formation_energy_with_spin_orbit_eV_per_atom": -1.012, "band_gap_with_spin_orbit_eV": 0.0, "states_at_fermi_level_with_spin_orbit_per_eV_per_atom": 0.29, "dimensions_of_bonding": 3, "is_polar": false, "nearest_neighbours_Å": {"Au–N": 2.36, "La–N": 2.42}, "neighbours": {"La": "5 N (1 at 2.42 and 4 at 2.61 Å), 5 Au (4 at 3.35 and 1 at 3.38 Å) and 8 La (4 at 3.68 and 4 at 3.73 Å)", "Au": "1 N at 2.36 Å, 4 Au at 2.89 Å and 5 La (4 at 3.35 and 1 at 3.38 Å)", "N": "1 Au at 2.36 Å and 5 La (1 at 2.42 and 4 at 2.61 Å) [NAuLa₅ octahedron, uneven bonds, angles 84 to 96°]"}, "lowest_mixture_of_other_formulas": [{"formula": "La14Au51", "space_group": "P-6", "share_of_atoms": 0.425, "formation_energy_eV_per_atom": -0.712, "structure_is_from": "the Materials Project"}, {"formula": "LaN", "space_group": "I4mm", "share_of_atoms": 0.301, "formation_energy_eV_per_atom": -1.531, "structure_is_from": "our own calculations"}, {"formula": "LaN2", "space_group": "C2/c", "share_of_atoms": 0.275, "formation_energy_eV_per_atom": -1.047, "structure_is_from": "OQMD"}], "energy_above_that_mixture_meV_per_atom": 36}, "notes_on_the_results": {"notes": ["Through its 5 N, La shares edges with 8 La, and corners with 4 La (La–N–La 169°). That count leaves out Au.", "The LaN in the mixture lies 12 meV per atom below a measured form, which is in space group Fm-3m (COD 1537959).", "No lower state came from starting with parallel spins.", "Its electrons could fill whole bands, but these overlap the next by at least 1.89 eV."]}, "run_times": {"relaxation_and_ground_state": ["The learned potential PET-MAD, first guess at the structure, which DFT may not use (6 atoms): 10 s on 4 vCPUs (Intel Xeon).", "r²SCAN single point, 5 runs (6 atoms): from 3 s (294 k-points, light settings) to 9 s (294 k-points, spin-polarised, light settings) on 4 vCPUs (AMD EPYC), summing to 30 s.", "r²SCAN relaxation (6 atoms, 384 k-points, 6 steps): 16 s on 4 vCPUs (AMD EPYC).", "r²SCAN relaxation (6 atoms, 768 k-points, 5 steps): 7 s on 16 vCPUs (AMD EPYC).", "r²SCAN single point with band energies (6 atoms, 384 k-points, bands at 198 k-points): 15 s on 4 vCPUs (AMD EPYC).", "r²SCAN single point with density of states (6 atoms, 216 k-points, 1,728-point k-mesh for the density of states): 7 s on 4 vCPUs (AMD EPYC).", "r²SCAN+SOC single point with density of states (6 atoms, 216 k-points, 1,728-point k-mesh for the density of states): 17 s on 16 vCPUs (AMD EPYC).", "Together these used 12 vCPU-minutes."]}}